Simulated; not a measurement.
{"formula": "YSc3Mg12", "space_group": "P4/mmm", "property": "Bader charges", "method": {"name": "r²SCAN, with Bader's analysis of the density", "program": "our DFT code", "known_error": "In our tests on over 100 crystals, our DFT code's and VASP's mean charges of an element differed by 0.01 e in the median, and by about 0.3 e at most, in perchlorates, where our DFT code's match a calculation with all the electrons."}, "notes": ["Sites are numbered by element in the order of the structure's list, and are given only where an element's atoms differ by 0.05 e or more.", "A Bader charge is not an oxidation state: in a salt it's usually smaller, and in an alloy it also counts how the atoms share the space.", "Our own script averages the atoms' charges, and gives any maximum of the density on a bond between two like atoms of a non-metal or metalloid to those atoms.", "Electrons between the atoms, as in an electride, count as an atom's unless the density has a maximum there."], "caution": "The crystal's structure or ground state is in some doubt; see the notes after the results.", "values": {"mean_charges_e": {"Y": 0.96, "Sc": 0.88, "Mg": -0.3}, "charges_of_unlike_sites_e": {"Mg1": -0.32, "Mg2": -0.36, "Mg3": -0.35, "Mg4": -0.26, "Mg5": -0.3}, "mean_basin_volumes_Å3": {"Y": 23.0, "Sc": 18.8, "Mg": 24.8}}, "structure": {"cell": {"a": 4.578, "c": 17.957}, "sites": [["Y", "1a", 0, 0, 0], ["Sc", "1b", 0, 0, 0.5], ["Sc", "2g", 0, 0, 0.2553], ["Mg", "1c", 0.5, 0.5, 0], ["Mg", "1d", 0.5, 0.5, 0.5], ["Mg", "2h", 0.5, 0.5, 0.2555], ["Mg", "4i", 0, 0.5, 0.1319], ["Mg", "4i", 0, 0.5, 0.3777]], "relaxed_in": "r²SCAN", "starting_structure": "a calculated one from the Alexandria database"}, "ground_state": {"method": "r²SCAN", "program": "our DFT code", "energy_above_hull_meV_per_atom": 10, "magnetic_order": "antiferromagnetic"}, "notes_on_the_results": {"notes": ["The remaining notes are on the crystal's structure and ground state.", "Only some starts reach its moments, and DFT often gives such a metal moments that the real one lacks, so this one's may not be real."]}, "run_times": {"this_property": ["Our DFT code, r²SCAN single point with Bader charges (32 atoms, 288 k-points, spin-polarised): 2.8 min on 16 vCPUs (AMD EPYC)."]}}